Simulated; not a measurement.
{"conductor": "NiAl (CsCl type)", "boundary": "Σ7 (321)[-111] symmetric tilt boundary", "disorientation_deg": 38.2, "guest": "N as an interstitial", "series": ["The resistance that guests add to the Σ7 (321)[-111] symmetric tilt boundary of NiAl (CsCl type)", "The resistance that N adds to conductors' grain boundaries"], "method": "Landauer transmission at zero bias between two semi-infinite perfect crystals, from plane-wave PAW DFT in our DFT code, in r²SCAN, PBEsol and LAK (the meta-GGA of Lebeda, Aschebrock and Kümmel), all on one structure. The junction's potential comes from a slab of 133 atoms, with about 15 Å or more of each crystal, k-points that span 38 Å or more, a Gaussian smearing of 0.1 eV and no search for lower electronic states. Each crystal's potential comes from a bulk run of its own. The plane waves fade out smoothly around 510 eV in r²SCAN, 480 eV in PBEsol and 570 eV in LAK. The conductance per area, G, is averaged over the electrons' energies at 300 K, with the atoms at rest, and is summed over 427 inequivalent k-points in r²SCAN, which the program refined. With G₁ and G₂ the perfect crystals' ballistic conductances, the specific resistance is 1/G − (1/G₁ + 1/G₂)/2, a formula that takes the arriving electrons' directions to be randomised. 1 fΩ m² is 10⁻¹⁵ Ω m². Those sizes and methods are of the cell with 3.26 guests per nm². The clean boundary has the same cutoffs, in its own repeat.", "structure_found_by": "The clean boundary is flat, ordered and at 0 K. 787 trials on interatomic potentials, ranked by the learned potential PET-MAD, proposed its forms, at the crystal's own composition. r²SCAN relaxed the best in a periodic bicrystal, whose boundaries are about 13 Å apart, and this is the lowest that ended soundly, or the simplest that ties with it. It was then set between two perfect crystals at r²SCAN's lattice, which were held at the offset of that bicrystal's grains, and r²SCAN relaxed the 20 Å between them again, in a slab with about 7 Å or more of each. At 1.09 guests per nm², a learned potential proposed the guest's sites, r²SCAN relaxed 7 of them, and the lowest sound one was taken. Each denser cell starts from that site in a smaller repeat, with no new search, so it needn't be the lowest form at its coverage, and whether it would form wasn't calculated. Every cell was relaxed as a bicrystal with guests at one of its two boundaries, whose grains could part and slide, and then between perfect crystals as the clean one was. The guests are an ordered array, and not a random one. The dilute guest had no moment over 0.1 μB, so no cell has spin.", "tests": "On 15 ordered grain boundaries in 11 conductors, 25 Å of each crystal in the slab changed the resistance by at most 0.5%. Relaxing a region about 10 Å thicker around each of those boundaries changed its resistance by at most 2%. As a second code, SIESTA with TBtrans repeated 200 of our smaller ordered boundaries in PBEsol, on the same structures and by the same formula. Of those, 95 had a guest, and 183 were drawn at random. It gave no result on 2 more. Our DFT code's whole resistance differed from SIESTA's by a median 1.3%, and by at most 20%. In seven null tests, in which the guest was the host's own atom in a shaken supercell, the resistance came within 1.5% of the clean boundary's, and our margin for a real change is twice that. Without the refined run, what the guests add in the main method moved by a median 0.2% of the clean boundary's resistance, and by at most 3%, in 51 cells of 19 cases. A null test at copper's coherent twin was then 3.6% off, so without that run the margin is 7% at a boundary that reflects under a tenth.", "lab_check": "We found no usable measurement of what a known amount of an impurity adds to a boundary's resistance. On elemental metals' clean boundaries this method missed its lab check, as in earlier studies, since real polycrystals resisted up to several times as much.", "the_dilute_site": {"about": "In r²SCAN, PBEsol and RPBE, on r²SCAN's structures, scaled to each method's lattice, at a fixed length and at 0 K. A negative energy favours the boundary over the guest's lowest such site in the bulk. In 20 tests, twice the area moved such an energy by about 0.04 eV on average (3 to 6% of the mean size), and by 0.2 eV at most. The lab check above isn't of these energies.", "sort": "an added atom", "distance_from_the_boundary's_plane_A": 2.66, "segregation_energy_eV": {"r²SCAN": -1.15, "PBEsol": -1.09, "RPBE": -1.02}}, "by_coverage": [{"guests_per_nm2": 1.09, "guests'_spacing_along_their_rows_and_between_those_A": [9.1, 10.1], "doubts": ["Some of these results are doubtful; see the notes after them."], "results": {"r²SCAN": {"specific_resistance_fOhm_m2": 0.882, "conductance_per_fOhm_m2": 0.5432, "perfect_crystal's_ballistic_conductance_per_fOhm_m2": 1.04, "percent_of_channels_reflected": 47.9, "program's_estimate_of_the_k_sum's_error_in_the_conductance_percent": 0.6}, "PBEsol": {"specific_resistance_fOhm_m2": 0.85, "conductance_per_fOhm_m2": 0.5542, "perfect_crystal's_ballistic_conductance_per_fOhm_m2": 1.05, "percent_of_channels_reflected": 47.1, "program's_estimate_of_the_k_sum's_error_in_the_conductance_percent": 0.6}, "LAK": {"specific_resistance_fOhm_m2": 0.934, "conductance_per_fOhm_m2": 0.5283, "perfect_crystal's_ballistic_conductance_per_fOhm_m2": 1.04, "percent_of_channels_reflected": 49.3, "program's_estimate_of_the_k_sum's_error_in_the_conductance_percent": 0.7}}, "clean_boundary's_specific_resistance_fOhm_m2": {"r²SCAN": 0.739, "PBEsol": 0.71, "LAK": 0.79}, "added_resistance_fOhm_m2": {"r²SCAN": 0.143, "PBEsol": 0.14, "LAK": 0.143}, "added_as_percent_of_the_clean": {"r²SCAN": 19, "PBEsol": 20, "LAK": 18}, "agreement": "All 3 methods with a value have it raise the resistance, by 18% to 20%.", "in_r²SCAN": {"guest's_neighbours_within_1.25_times_its_shortest_bonds_A": {"Al": [1.94, 1.95, 1.96, 2.02], "Ni": [1.98, 2.04]}, "widening_over_the_clean_boundary_A": 0.06, "grains'_slide_from_the_start_A": 0.02, "largest_change_in_a_distance_under_3.5_A_from_the_start_A": 0.16, "guest's_Bader_charge_e": -2.31}, "notes_on_the_results": {"doubts": ["In r²SCAN and PBEsol and LAK this cell or the clean one lacks the second, refined self-consistent run, so their difference is less sure."]}}, {"guests_per_nm2": 3.26, "guests'_spacing_along_their_rows_and_between_those_A": [5.0, 6.2], "doubts": ["Some of these results are doubtful; see the notes after them."], "results": {"r²SCAN": {"specific_resistance_fOhm_m2": 1.24, "conductance_per_fOhm_m2": 0.4548, "perfect_crystal's_ballistic_conductance_per_fOhm_m2": 1.05, "percent_of_channels_reflected": 56.5, "program's_estimate_of_the_k_sum's_error_in_the_conductance_percent": 0.8}, "PBEsol": {"specific_resistance_fOhm_m2": 1.2, "conductance_per_fOhm_m2": 0.4654, "perfect_crystal's_ballistic_conductance_per_fOhm_m2": 1.05, "percent_of_channels_reflected": 55.7, "program's_estimate_of_the_k_sum's_error_in_the_conductance_percent": 0.7}, "LAK": {"specific_resistance_fOhm_m2": 1.31, "conductance_per_fOhm_m2": 0.4397, "perfect_crystal's_ballistic_conductance_per_fOhm_m2": 1.04, "percent_of_channels_reflected": 57.8, "program's_estimate_of_the_k_sum's_error_in_the_conductance_percent": 0.8}}, "clean_boundary's_specific_resistance_fOhm_m2": {"r²SCAN": 0.739, "PBEsol": 0.71, "LAK": 0.79}, "added_resistance_fOhm_m2": {"r²SCAN": 0.504, "PBEsol": 0.486, "LAK": 0.524}, "added_as_percent_of_the_clean": {"r²SCAN": 68, "PBEsol": 69, "LAK": 66}, "agreement": "All 3 methods with a value have it raise the resistance, by 66% to 69%.", "in_r²SCAN": {"guest's_neighbours_within_1.25_times_its_shortest_bonds_A": {"Al": [1.92, 1.96, 1.98, 1.98], "Ni": [2.01, 2.06]}, "widening_over_the_clean_boundary_A": 0.14, "grains'_slide_from_the_start_A": 0.02, "largest_change_in_a_distance_under_3.5_A_from_the_start_A": 0.24, "guest's_Bader_charge_e": -2.3}, "notes_on_the_results": {"doubts": ["In r²SCAN and PBEsol and LAK this cell or the clean one lacks the second, refined self-consistent run, so their difference is less sure."]}}], "the_boundary": {"about": "In r²SCAN, for the clean boundary in the periodic bicrystal. A bond joins unlike atoms within 3.1 Å. An atom is disturbed if its neighbours lie, as a root mean square, over a tenth of the shortest bond from their places in either grain.", "lattice_constants_A": [2.864, 2.864, 2.864], "energy_J_m2": 1.101, "excess_volume_A3_per_A2": 0.23, "repeat's_area_A2": 30.7, "the_boundary's_plane_is": "no mirror or glide plane", "disturbed_atoms_per_nm2": 52.1, "net_bonds_missing_per_nm2": 16.3, "shortest_distances_A": {"bicrystal": {"Al–Al": 2.64, "Al–Ni": 2.34, "Ni–Ni": 2.56}, "bulk": {"Al–Al": 2.86, "Al–Ni": 2.48, "Ni–Ni": 2.86}}}, "structure_at_3.26_guests_per_nm2": {"guest's_place_among_the_atoms_between_counted_from_0": 20, "repeat_in_the_plane_A": [[4.9602, 0.0, 0.0], [1.6534, 6.1864, 0.0]], "lower_crystal": {"fills_the_heights_below_A": 3.171, "vectors_A": [[-4.9602, 0.0, 0.0], [-1.6534, -6.1864, 0.0], [1.6534, 2.2094, 0.7654]], "atoms_A": [["Ni", 1.573, 3.88, 4.319], ["Al", 2.399, 4.321, 6.615]]}, "atoms_between_A": [["Al", 2.392, 1.677, 3.548], ["Ni", 4.877, 1.678, 3.55], ["Al", 4.048, 3.89, 4.324], ["Ni", 1.559, 3.886, 4.339], ["Al", 5.698, 6.092, 5.084], ["Ni", 3.208, 6.111, 5.075], ["Al", 0.74, 2.118, 5.87], ["Ni", 3.218, 2.114, 5.82], ["Al", 2.394, 4.311, 6.607], ["Ni", 4.885, 4.318, 6.65], ["Al", 2.386, 0.358, 7.348], ["Ni", 4.881, 0.32, 7.386], ["Al", 4.035, 2.545, 8.113], ["Ni", 1.544, 2.574, 8.255], ["Ni", 3.274, 4.738, 8.83], ["Al", 5.689, 4.803, 8.986], ["Ni", 2.994, 0.968, 9.619], ["Al", 0.626, 0.645, 9.72], ["Ni", 4.842, 2.945, 10.387], ["Al", 2.404, 3.236, 10.554], ["N", 5.786, 5.86, 10.659], ["Al", 4.15, 5.179, 11.387], ["Ni", 1.606, 1.371, 11.789], ["Al", 4.07, 1.244, 11.827], ["Ni", 1.957, 5.348, 12.305], ["Al", 5.773, 3.31, 12.862], ["Ni", 3.357, 3.286, 12.882], ["Al", 2.498, 1.021, 13.94], ["Ni", 4.984, 1.143, 13.987], ["Al", 2.534, 4.958, 14.578], ["Ni", 5.013, 4.924, 14.584], ["Ni", 3.45, 2.781, 15.453], ["Al", 0.934, 2.771, 15.513], ["Ni", 1.702, 0.526, 16.159], ["Al", 4.18, 0.522, 16.172], ["Ni", 1.762, 4.529, 16.924], ["Al", 4.227, 4.538, 16.934], ["Al", 2.561, 2.311, 17.71], ["Ni", 5.025, 2.307, 17.735], ["Ni", 3.368, 0.106, 18.469], ["Al", 0.894, 0.106, 18.478], ["Ni", 3.372, 4.091, 19.233], ["Al", 5.857, 4.091, 19.233], ["Ni", 1.707, 1.886, 19.998], ["Al", 4.192, 1.873, 20.012], ["Al", 4.203, 5.854, 20.767], ["Ni", 1.724, 5.85, 20.779], ["Al", 2.555, 3.64, 21.532], ["Ni", 5.036, 3.641, 21.535], ["Al", 0.903, 1.431, 22.3], ["Ni", 3.386, 1.43, 22.307], ["Al", 5.861, 5.408, 23.067], ["Ni", 3.383, 5.406, 23.06]], "upper_crystal": {"fills_the_heights_above_A": 23.448, "vectors_A": [[4.9602, 0.0, 0.0], [1.6534, 6.1864, 0.0], [-1.6534, -2.2094, 0.7654]], "atoms_A": [["Ni", 1.728, 1.873, 20.004], ["Al", 0.902, 1.432, 22.3]]}}, "run_times": ["r²SCAN relaxation between two leads, in our DFT code (88 atoms): 15 s on one H200.", "r²SCAN relaxation of a bicrystal and its third vector, in our DFT code, 2 runs (204 to 205 atoms): 87 to 901 s each on 32 vCPUs (AMD EPYC, Intel Xeon).", "r²SCAN relaxation between two leads, in our DFT code, 2 runs (89 to 265 atoms): 165 to 1,222 s each on 32 vCPUs (Intel Xeon).", "r²SCAN transmission in our DFT code (397 atoms): 380 s on one H100.", "PBEsol transmission in our DFT code (397 atoms): 270 s on one H100.", "LAK transmission in our DFT code (397 atoms): 778 s on one H100.", "r²SCAN transmission in our DFT code, 2 runs (132 to 133 atoms): 839 to 1,268 s each on 32 vCPUs (AMD EPYC, Intel Xeon).", "PBEsol transmission in our DFT code, 2 runs (132 to 133 atoms): 517 to 2,227 s each on 32 vCPUs (AMD EPYC, Intel Xeon).", "LAK transmission in our DFT code, 2 runs (132 to 133 atoms): 3,815 to 5,363 s each on 32 vCPUs (AMD EPYC 9755, Intel Xeon).", "r²SCAN relaxation of a bicrystal and its third vector, in our DFT code, 2 runs (68 to 69 atoms): 91 to 232 s each on 16 vCPUs (AMD EPYC, Intel Xeon)."]}